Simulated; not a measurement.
{"formula": "Pd4S", "space_group": "P-42_1c", "property": "dilute substitutional solute", "of": {"solute": "O", "on_the_site_of": "S"}, "method": {"name": "r²SCAN supercell, relaxed in a fixed cell and corrected for its strain", "program": "dft", "known_error": "In pure non-magnetic metals, plain r²SCAN missed 22 measured heats of solution by 0.13 eV on average and up to 0.5, 32 changes of volume by 0.6 Å³ and up to 3.8, with transition metals' the worst, and 18 bindings with a vacancy by 0.07 eV and up to 0.2, and all three heats at saturation were 0.3 to 0.7 eV too high; no compound was checked."}, "notes": ["One atom of O took the place of one of S in a supercell of 80 atoms that repeats every 11.2 Å, and the atoms were relaxed in the fixed cell."], "structure": {"cell": {"a": 5.15, "c": 5.617}, "sites": [["Pd", "8e", 0.1488, 0.2676, 0.3421], ["S", "2a", 0, 0, 0]], "relaxed_in": "r²SCAN", "starting_structure": "a calculated one from the Materials Project"}, "values": {"replaces": "S", "heat_of_solution_from_its_element_eV": 0.68, "chemical_potential_of_the_replaced_atom_for_that_heat_from_its_element_eV": -1.09, "heat_of_solution_at_saturation_eV": 2.01, "change_of_volume_Å3_per_solute_atom": -5.6}, "ground_state": {"method": "r²SCAN", "program": "dft", "energy_above_hull_meV_per_atom": 0, "magnetic_order": "none"}, "notes_on_the_results": {"notes": ["Its heat of solution on S is 0.68 eV, counted from O₂ molecules. That is for the growth of the host that favours the solute most, with a chemical potential, counted from the element at 0 K, of −1.09 eV for S, in equilibrium with elemental Pd. At saturation the heat on S is 2.01 eV, with chemical potentials, counted from the elements at 0 K, of −1.33 eV for O and −1.09 eV for S, in equilibrium with elemental Pd and solid PdSO₄ from OQMD. That heat depends on how stable solid PdSO₄ really is, for which only a predicted structure was used. The higher the heat at saturation, the less dissolves there. The other elements' sites weren't calculated, and may be cheaper.", "Relaxing moves the nearest atoms: 8 Pd by between 0.09 Å inwards and 0.05 Å outwards. The O stays on the site, and as nearest neighbours has 8 Pd at 2.25 to 2.54 Å. By the cell's stress and the host's bulk modulus, each atom of O would shrink the crystal by 5.6 Å³, or 38% of a mean atom's volume. This state has no moments, and no run started with one on the solute.", "No site between the atoms was calculated. The cell was relaxed again after the O had been pushed 0.3 Å off its place, so that no symmetry could hold it. That gained no more than 0.02 eV. A lower form may still have been missed. Zero-point motion and the entropy of vibrations are left out."]}, "run_times": {"this_property": ["Choice of a supercell: 3 s on 16 vCPUs (AMD EPYC).", "r²SCAN single point (10 atoms, 1,000 k-points): 41 s on 4 vCPUs (AMD EPYC).", "r²SCAN single point, 2 runs (10 atoms, 1,000 k-points): 34 to 40 s each on 4 vCPUs (AMD EPYC).", "r²SCAN single point, 2 runs (80 atoms): 2.2 min (3×3×3 k-mesh, spin-polarised) and 2.8 min (5×5×5 k-mesh) on 16 vCPUs (AMD EPYC).", "r²SCAN relaxation in a fixed cell, 3 runs (80 atoms, 3×3×3 k-mesh): from 72 s (4 steps) to 3.7 min (6 steps) on 16 vCPUs (AMD EPYC), summing to 6.4 min.", "Together these used 3.2 vCPU-hours.", "Its runs, timed or not, include those on the perfect crystal, but not any shared ones behind its elements' energies and its competing phases."]}}